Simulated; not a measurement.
{"formula": "Si2ON2", "space_group": "Cmc2_1", "property": "point defect", "of": {"defect": "Nb on Si's site"}, "method": {"name": "HSE06 supercell at one k-point, with the atoms relaxed from where r²SCAN left them after a search in PBEsol, and corrected for its size, with r²SCAN's changes of energy in a larger supercell of 160 atoms", "program": "VASP 6.6.1, with our DFT code for the band gap and the permittivities, and pydefect 0.10.1 for the correction", "known_error": "Twenty donors' levels were 0.13 eV from measured ones on average, but the eight deeper than 0.1 eV were 0.3 off and the worst 1.2; those tests had no larger supercell and no relaxation in the hybrid. This method failed a later check on impurities of many sorts, though it would have passed without the cases in Ge. It missed 11 of 52 measured levels, and we allowed at most a fifth. With each missed one put at a band edge, it was off by 17% of the gap on average, and a guess of mid-gap by 24%. That leaves out 54 more, which it hadn't settled or hadn't been run for. Of the 33 in hosts other than Ge it missed 2, and was off by 9%, against that guess's 24%."}, "notes": ["Charges from +1 to −3 were calculated, in a supercell of 80 atoms whose images lie 10.5 Å apart. There, at one mean-value k-point, away from Γ, VASP relaxed 31 defect structures with PBEsol, and then, with r²SCAN, the best at each charge that the defect held. A relaxation stops, often at its first step in the second functional, once it is predicted to gain under 4 meV more in the first or 8 meV in the second, and that gain is counted. One that runs out of steps may have up to 50 meV left. The size correction (after Kumagai and Oba) uses a static permittivity of 5.3 to 6.4 by axis.", "Each charge's spin was chosen at a k-point that splits degenerate levels, and in PBEsol unless another came close there, so a higher one may be the true one. Only the nearest neighbours are listed, so longer bonds may be left out.", "The remaining notes are on the crystal's structure and ground state.", "The gap in r²SCAN is typically 20 to 30% too narrow, by our tests."], "caution": "Some of these results are doubtful; see the notes after them.", "structure": {"cell": {"a": 8.885, "b": 5.501, "c": 4.856}, "sites": [["Si", "8b", 0.1768, 0.1506, 0], ["O", "4a", 0, 0.2108, 0.0513], ["N", "8b", 0.2183, 0.1241, 0.6552]], "relaxed_in": "r²SCAN", "starting_structure": "a measured one from the Crystallography Open Database"}, "values": {"host_band_gap_eV": 6.59, "stable_charges": [1, 0, -1, -2, -3], "transition_levels": [{"charges": "+1/0", "above_valence_band_eV": 3.01, "below_conduction_band_eV": 3.58}, {"charges": "0/-1", "above_valence_band_eV": 4.58, "below_conduction_band_eV": 2.01}, {"charges": "-1/-2", "above_valence_band_eV": 5.71, "below_conduction_band_eV": 0.87}, {"charges": "-2/-3", "above_valence_band_eV": 6.34, "below_conduction_band_eV": 0.25}], "capture_of_a_carrier": {"charge_before": 1, "captures": "electron", "zero_phonon_line_eV": 3.58, "relaxation_energy_eV": 0.91, "mean_phonon_energy_meV": 109, "huang_rhys_factor": 8.3, "classical_barrier_to_nonradiative_capture_eV": 1.97, "emission_peak_if_radiative_eV": 2.67, "emission_width_at_300_K_eV": 0.75}}, "ground_state": {"method": "r²SCAN", "program": "our DFT code", "energy_above_hull_meV_per_atom": 0, "magnetic_order": "none"}, "notes_on_the_results": {"notes": ["VASP then relaxed the perfect cell and five of the defect's structures in HSE06, on the same lattice. The perfect cell's atoms moved by up to 0.03 Å, which gained 0.02 eV, and the defect's structures were given the same moves beforehand. The valence-band top is the perfect cell's highest level, moved by r²SCAN's step from its k-point to the true top. The gap of 6.59 eV is HSE06's by our DFT code on r²SCAN's structure, less the 0.02 eV by which relaxing narrowed it at the cell's k-point.", "With r²SCAN, VASP also relaxed the states that are stable or nearly so in a larger supercell, of 160 atoms whose images lie 13.2 Å apart, and corrected them likewise. That changed their energies by −0.06 eV at +1, −0.08 eV at 0, −0.09 eV at −1, −0.09 eV at −2 and −0.32 eV at −3. HSE06 wasn't run in that cell, and its energies at those charges are given the same changes. A still larger cell might move a level by up to as much again, either way.", "As the Fermi level rises through the gap, the defect's charge goes from +1 to 0, then −1, then −2, then −3. (+1/0) lies 3.01 eV above the valence-band top and 3.58 eV below the conduction-band bottom. (0/−1) lies 4.58 eV above the valence-band top and 2.01 eV below the conduction-band bottom. (−1/−2) lies 5.71 eV above the valence-band top and 0.87 eV below the conduction-band bottom. (−2/−3) lies 6.34 eV above the valence-band top and 0.25 eV below the conduction-band bottom.", "Counting from the valence-band top, the study from r²SCAN's energies, in HSE06's gap of 6.61 eV on r²SCAN's structure, has (+1/0) at 3.18 eV; (0/−1) at 4.70 eV; (−1/−2) at 5.55 eV; (−2/−3) at 6.35 eV.", "At a charge of +1, it has 1 O at 1.86 Å and 3 N at 1.91 Å, where Si had 1 O at 1.62 Å and 3 N at 1.72 Å. At a charge of 0, with one unpaired electron and 92% of the atoms' spin on one Nb, it has 1 O at 1.89 Å and 3 N at 1.98 Å, where Si had 1 O at 1.62 Å and 3 N at 1.72 Å. At a charge of −1, with two unpaired electrons and 94% of the atoms' spin on one Nb, it has 1 O at 1.93 Å and 3 N at 2.05 to 2.08 Å, where Si had 1 O at 1.62 Å and 3 N at 1.72 Å, and lies 0.3 Å off the site, and one O atom has moved 0.7 Å away from the defect's site. At a charge of −2, with one unpaired electron and 88% of the atoms' spin on one Nb, it has 1 O at 1.86 Å and 3 N at 2.03 to 2.28 Å, where Si had 1 O at 1.62 Å and 3 N at 1.72 Å, and lies 0.7 Å off the site, and one O atom has moved 1.5 Å away from the defect's site. At a charge of −3, it has 1 O at 1.81 Å and 2 N at 2.22 Å, where Si had 1 O at 1.62 Å and 3 N at 1.72 Å (of which 1 N is now 2.27 Å away), and lies 0.7 Å off the site, and one O atom has moved 2.0 Å off its site.", "The defect's own relaxation in HSE06 gained 0.02 eV at +1, 0.03 eV at 0, 0.01 eV at −1, 0.02 eV at −2 and 0.03 eV at −3.", "At a charge of +1 the defect can capture an electron from the conduction-band bottom, which frees 3.58 eV. The atoms then move, by 2.0 amu^½ Å in mass-weighted distance, and give 0.91 eV to phonons, so the emission peaks at 2.67 eV. Of that relaxation, 0.29 eV is the correction for the cell's size, mostly for the ions' polarisation beyond it. The motion and its forces are only those within the cell. By the forces that set off that motion, the phonons' mean energy is 109 meV, and so the Huang–Rhys factor is 8.3. That makes the band 0.74 eV wide at half its height in the cold, and 0.75 eV at 300 K. The two states' parabolas cross 2.0 eV up, which is the classical barrier to capture without light. Any error in HSE06's gap passes into these energies. Stiff modes rule the phonons' mean energy, so the Huang–Rhys factor is a lower bound. This isn't the light of a transition within Nb's own d or f shells, which wasn't calculated. In our one test, HSE06 put the emission of C in GaN 0.6 eV too low.", "Where Nb has a partly filled d or f shell, its levels are less sure, since its starting structures and spins come from semilocal functionals, and a hybrid too can misplace such a shell. That near the conduction-band bottom, and at so high a charge, (−2/−3) may not lie in the gap at all, given the error of the correction for the cell's size.", "In the study in r²SCAN, the last electron at a charge of −3 is bound hardly more deeply, if at all, than one that traps itself in the perfect crystal, which gains perhaps 0.17 eV with its self-interaction avoided. So it may belong or pass to the host, and that charge may not be stable. HSE06 often makes so wide a gap too narrow, by a few tenths of an eV or, in the widest, by over 2 eV, so levels may lie further from one edge or both than is given, and one just inside the true gap may be missed.", "The functionals r²SCAN, HSE06 and DD-RSH-CAM agree that this defect can turn positive (a donor level) or negative (an acceptor level), and that it is stable at a charge of +1, 0, −1, −2 and −3. A level counts here however deep it is, and needn't dope the crystal. Of the levels that can be compared, (−1/−2) differs most: r²SCAN, HSE06 and DD-RSH-CAM put it 84%, 87% and 90% of the way up their gaps, and differ by 6% of the gap. These results aren't independent: each hybrid starts from r²SCAN's structures and spins and tries no other charge, and r²SCAN takes HSE06's band edges.", "Across a series of dopants on Si's site in this crystal, r²SCAN, HSE06 and DD-RSH-CAM mostly agree on the trend of the levels that all three give as values. Among 9 dopants, 36 pairs of those levels have the same charges and lie at least 5% of the gap apart in some functional, and all three put 34 of these pairs in the same order. That leaves out any level that one of them doesn't settle, on which they may agree less. On whether a dopant can turn positive, negative, both or neither anywhere in the gap, they agree for 6 of the 7 whose stable charges all three give."]}, "run_times": {"this_property": ["Our DFT code, r²SCAN single point (10 atoms, 72 k-points): 4 s on 4 vCPUs (AMD EPYC).", "Our DFT code, HSE06 single point with band energies (10 atoms, 60 k-points, bands at 2 k-points): 28 s on 16 vCPUs (AMD EPYC).", "Our DFT code, r²SCAN single point with band energies (10 atoms, 180 k-points, bands at 4 k-points): 5 s on 4 vCPUs (AMD EPYC).", "Our DFT code, r²SCAN DFPT Γ-point phonons, permittivity and Born charges with their ground state (10 atoms, 72 k-points, further k-points of its own for the field's response): 14 s on 16 vCPUs (AMD EPYC).", "pydefect, finite-size charge corrections, 40 runs: 1 to 3 s each on 4 vCPUs (AMD EPYC), summing to 86 s.", "Its runs, timed or not, include those on the perfect crystal, and the semilocal search for the defect's structures."]}}